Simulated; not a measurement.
{"formula": "Ba2La4Sb3N2", "space_group": "I4/mmm", "property": "Mössbauer parameters", "of": {"nucleus": "121Sb"}, "method": {"name": "r²SCAN+rVV10", "program": "dft", "known_error": "In our tests its isomer shifts missed 16 measured ones by 0.5 mm/s on average, and its quadrupole couplings missed 83 measured ones of various elements, three of them Sb's, by 10% in the median."}, "notes": ["The parameters are for atoms at rest. Velocities are for the γ ray of 37.13 keV. The coupling is eQVzz, for the ground level's tabulated quadrupole moment Q of −543 mb (Stone, IAEA, INDC(NDS)-0833, 2021). A site's number counts its element's sites in the structure's order.", "The isomer shift is against InSb, from the density at the nucleus by a straight line that is fitted to the measured shifts of 16 sites. In our tests that line put InSb itself at +0.47 mm/s, and not at zero. How well it ranks similar crystals hasn't been tested.", "Spin–orbit coupling is left out, which can move the gradients at and beside Sb. In our tests it moved some heavy elements' by next to nothing, and Bi's in Bi₂Se₃ by over half."], "values": {"sites": {"Sb1": {"isomer_shift_mm_per_s": 1.5, "quadrupole_coupling_mm_per_s": -2.0, "Vzz_1e21_V_per_m2": 4.56, "asymmetry": 0, "Vzz_axis": "along c"}, "Sb2": {"isomer_shift_mm_per_s": 1.34, "quadrupole_coupling_mm_per_s": -1.05, "Vzz_1e21_V_per_m2": 2.4, "asymmetry": 0, "Vzz_axis": "along c (towards a neighbouring Ba)"}}, "mean_isomer_shift_mm_per_s": 1.4}, "structure": {"cell": {"a": 5.003, "c": 27.24}, "sites": [["Ba", "4e", 0, 0, 0.3045], ["La", "8g", 0, 0.5, 0.0818], ["Sb", "2a", 0, 0, 0], ["Sb", "4e", 0, 0, 0.1689], ["N", "4e", 0, 0, 0.405]], "relaxed_in": "r²SCAN+rVV10", "starting_structure": "a calculated one from the Alexandria database"}, "ground_state": {"method": "r²SCAN+rVV10", "program": "dft", "energy_above_hull_meV_per_atom": 59, "magnetic_order": "none"}, "notes_on_the_results": {"notes": ["By Löwdin's projections, Sb1's valence shell holds 1.52 s and 3.95 p electrons, of which the p orbital along the axis of Vzz holds 1.24 electrons, and the two across it 1.35 each on average; Sb2's valence shell holds 1.53 s and 3.96 p electrons, of which the p orbital along the axis of Vzz holds 1.32 electrons, and the two across it 1.32 each on average. These counts move charge from anions to cations, so they compare only between sites with like neighbours, and to about 0.03 electron. In our tests an imbalance of under 0.2 electron followed the gradient poorly. In a few test crystals an s electron was worth about −19 mm/s of shift, and a p electron +1."]}, "run_times": {"this_property": ["r²SCAN+rVV10 single point with electric field gradients (11 atoms, 675 k-points): 15 s on 16 vCPUs (AMD EPYC).", "r²SCAN+rVV10 single point with electric field gradients (11 atoms, 256 k-points): 34 s on 4 vCPUs (AMD EPYC).", "r²SCAN+rVV10 single point (11 atoms, 256 k-points): 42 s on 4 vCPUs (AMD EPYC).", "Together these used 9.1 vCPU-minutes."]}}